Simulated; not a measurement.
{"formula": "Mn4InGeC2", "space_group": "P-6m2", "property": "relaxed structure and formation energy", "method": {"name": "r²SCAN", "program": "dft", "known_error": "On magnetic metals in our tests, it missed measured formation enthalpies by 0.08 eV per atom and volumes by 2% on average. Its competing phases and elements may have used any of our builds. Put on one zero, their energies agreed within 0.13 meV per atom in nine of ten, but about one magnetic run in fifty ended in another state."}, "notes": ["A learned potential took the relaxation's first steps, and DFT finished it. No distortion of lower symmetry was looked for, except any that an order of spins or orbitals brings, so the crystal may be unstable against one.", "The hull is built from a list of measured and predicted phases of these elements, in the same method. Most of those were relaxed by a learned potential and then loosely by DFT, which in a few left the potential's cell as it was.", "In our tests the cohesive energies of 22 transition metals missed by 0.4 eV per atom on average, and a compound carries its elements' errors in proportion.", "The states at the Fermi level are averaged over about 0.1 eV.", "A label such as Mn1 counts that element's sites, in the structure's order.", "Our list of phases has no other structure of this formula, so none was compared.", "r²SCAN can give a metal moments that are too large, or that the real one lacks, and can choose the wrong order."], "caution": "Some of these results are doubtful; see the notes after them.", "structure": {"cell": {"a": 3.014, "c": 12.339}, "sites": [["Mn", "2g", 0, 0, 0.3497], ["Mn", "2h", "1/3", "2/3", 0.1853], ["In", "1a", 0, 0, 0], ["Ge", "1d", "1/3", "2/3", 0.5], ["C", "2i", "2/3", "1/3", 0.2619]], "relaxed_in": "r²SCAN", "before_relaxation": {"source": "a calculated one from the Open Quantum Materials Database", "space_group": "P-6m2", "cell": {"a": 2.997, "c": 12.295}, "sites": [["Mn", "2g", 0, 0, 0.346], ["Mn", "2h", "1/3", "2/3", 0.1847], ["In", "1a", 0, 0, 0], ["Ge", "1d", "1/3", "2/3", 0.5], ["C", "2i", "2/3", "1/3", 0.262]]}}, "values": {"formation_energy_eV_per_atom": -0.055, "energy_above_hull_meV_per_atom": 64, "cohesive_energy_eV_per_atom": 4.36, "band_gap_eV": 0.0, "states_at_fermi_level_per_eV_per_atom": 0.29, "unenhanced_sommerfeld_coefficient_mJ_per_K2_per_mol_of_atoms": 0.67, "density_g_per_cm3": 7.38, "volume_Å3_per_atom": 12.13, "magnetic_order": "antiferromagnetic", "kind_of_order_is_decided_in_this_method": false, "net_moment_μB_per_formula_unit": 0.0, "dimensions_of_bonding": 3, "is_polar": false, "nearest_neighbours_Å": {"Mn–C": 1.98, "Mn–Ge": 2.54, "Mn–In": 2.87}, "neighbours": {"Mn1": "3 C at 2.05 Å, 3 Ge at 2.54 Å and 9 Mn (3 at 2.67 and 6 at 3.01 Å)", "Mn2": "3 C at 1.98 Å, 9 Mn (3 at 2.67 and 6 at 3.01 Å) and 3 In at 2.87 Å", "In": "6 Mn at 2.87 Å and 6 In at 3.01 Å [anticuboctahedron]", "Ge": "6 Mn at 2.54 Å and 6 Ge at 3.01 Å", "C": "6 Mn (3 at 1.98 and 3 at 2.05 Å) [CMn₆ octahedron, angles 83 to 99°]"}, "lowest_mixture_of_other_formulas": [{"formula": "Mn3InC", "space_group": "Pm-3m", "share_of_atoms": 0.473, "formation_energy_eV_per_atom": -0.112, "structure_is_from": "the Materials Project"}, {"formula": "Mn5Ge3", "space_group": "P6_3/mcm", "share_of_atoms": 0.333, "formation_energy_eV_per_atom": -0.193, "structure_is_from": "the Materials Project"}, {"formula": "C", "share_of_atoms": 0.155}, {"formula": "MnIn4", "space_group": "Im-3m", "share_of_atoms": 0.038, "formation_energy_eV_per_atom": -0.039, "structure_is_by_analogy": true}], "energy_above_that_mixture_meV_per_atom": 64}, "notes_on_the_results": {"notes": ["Through its 3 C, each Mn shares edges with 3 Mn, and corners with 9 Mn (Mn–C–Mn 95 to 177°). That count leaves out In and Ge.", "The formation energy is relative to antiferromagnetic δ-Mn (lower in r²SCAN than its usual form), tetragonal In, diamond Ge and graphite.", "The magnetic order is undecided, since the lowest states are too close to rank with confidence.", "Its electrons could fill whole bands, but these overlap the next by at least 1.66 eV."]}, "run_times": {"relaxation_and_ground_state": ["The learned potential PET-OMat, first guess at the structure, which DFT may not use (8 atoms): 10 s on 4 vCPUs (AMD EPYC).", "r²SCAN single point, 20 runs: from 10 s (8 atoms, 128 k-points, spin-polarised) to 32 s (8 atoms, 972 k-points, spin-polarised) on 4 vCPUs (AMD EPYC), summing to 6.4 min.", "r²SCAN single point, 10 runs (spin-polarised): from 10 s to 19 s (both of those: 16 atoms, 392 k-points, light settings) on 16 vCPUs (AMD EPYC), summing to 2.6 min.", "r²SCAN relaxation, 8 runs (spin-polarised): from 11 s (8 atoms, 441 k-points, 6 steps) to 32 s (16 atoms, 240 k-points, 7 steps) on 16 vCPUs (AMD EPYC), summing to 2.8 min.", "r²SCAN single point with band energies (8 atoms, 1,024 k-points, bands at 298 k-points, spin-polarised): 24 s on 16 vCPUs (AMD EPYC).", "Together these used 2.0 vCPU-hours."]}}